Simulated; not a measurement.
{"formula": "Ba2AuSi", "space_group": "Cmcm", "property": "plasma frequency and Fermi velocity", "method": {"name": "r²SCAN", "program": "The DFT code and BoltzTraP2 26.3.1", "known_error": "In our tests on 28 metals, its plasma frequencies missed the measured ones by 13% in the median and were mostly too high, most of all in the magnets Fe and FeSn, at 1.7 and 2.6 times the measured."}, "notes": ["BoltzTraP2 interpolated the bands from 362 irreducible k-points. The sums over the Fermi surface are at 300 K, without spin–orbit coupling. The plasma frequency is Drude's, unscreened. All electrons are taken to have one mean free path λ, which isn't calculated. Correlations that make electrons heavier are left out."], "structure": {"cell": {"a": 4.967, "b": 26.232, "c": 4.296}, "sites": [["Ba", "4c", 0, 0.0646, 0.25], ["Ba", "4c", 0, 0.3145, 0.25], ["Au", "4c", 0, 0.1903, 0.25], ["Si", "4c", 0, 0.4739, 0.25]], "relaxed_in": "r²SCAN", "starting_structure": "a calculated one from the Alexandria database"}, "values": {"plasma_frequency_eV": 2.99, "rms_fermi_velocity_1e5_m_per_s": 4.44, "resistivity_times_mean_free_path_1e-16_ohm_m2": 26.1, "lowest_plasma_frequency_eV": 0.75, "highest_plasma_frequency_eV": 3.84, "resistivity_times_mean_free_path_along_best_axis_1e-16_ohm_m2": 17.4, "resistivity_times_mean_free_path_along_worst_axis_1e-16_ohm_m2": 323}, "ground_state": {"method": "r²SCAN", "program": "dft", "energy_above_hull_meV_per_atom": 64, "magnetic_order": "none"}, "notes_on_the_results": {"notes": ["The plasma frequency is 3.84 eV along c, 3.40 along a and 0.75 along b, with a root mean square of 2.99. On their own k-mesh, these sums have 0.61 states per eV and atom at the Fermi level.", "The resistivity times λ is 17.4 × 10⁻¹⁶ Ω m² along c, 18.3 along a and 323 along b, with a harmonic mean of 26.1."]}, "run_times": {"this_property": ["r²SCAN single point with band energies (8 atoms, 168 k-points, bands at 65 k-points): 24 s on 4 vCPUs (AMD EPYC).", "r²SCAN single point with band energies, 4 runs (8 atoms, 168 k-points): from 8 s (bands at 144 k-points) to 24 s (bands at 320 k-points) on 16 vCPUs (AMD EPYC), summing to 74 s.", "BoltzTraP2, band interpolation and Boltzmann transport, 3 runs (8 atoms): from 3 s (6 bands, 65 irreducible k-points) to 4 s (7 bands, 362 irreducible k-points) on 4 vCPUs (AMD EPYC), summing to 11 s.", "Together these used 22 vCPU-minutes."]}}